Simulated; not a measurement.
{"formula": "Sr3AgFe2O8", "space_group": "Pmm2", "property": "orbital make-up of the electronic states", "method": {"name": "r²SCAN+U (U = 2.5 eV on Fe), with Löwdin's projections of the states", "program": "our DFT code", "known_error": "In our tests on eleven compounds of Cr to Ni, VASP's U, which acts on other orbitals than our DFT code's, gave the d states 1 to 9 points more of the valence edge, in one made the lowest empty state another band's, and moved the d states' centre up by up to 0.4 eV and the anion's p down by up to 0.6 in the five where those were compared, while another choice of orbitals often changes a share by 10 to 60% of itself."}, "notes": ["Our DFT code projects the states on free atoms' orbitals, made orthogonal by Löwdin's method, and our own script averages over energy, so counts and shares are approximate.", "A shell's centre is the mean energy of the middle 80% of its filled states, over all its element's atoms, and its marks are the means around their 10% and 90% points. Its count includes its share of the bonds, so a formally empty shell has one too.", "What a shell has below the lowest energy that is counted, as in the 2s bands of N, O and F, is left out, so its count can be short.", "Energies are from the Fermi level, and states are counted down to −12 eV. A shell may have gaps between its marks, so its centre is a mean and needn't be a level. Weight in a distant band can pull a mark far out, and the centre too.", "The U lowers the filled states of the shell that it acts on and raises the empty ones, so these figures depend on its size.", "Densities of states are of both spins, and are converged to about 5%, except beside narrow peaks and in dips. Those at the Fermi level are averaged over about 0.1 eV, so beside a steep edge they take in its tail.", "The rest of the states lies in shells that aren't named, such as most elements' outer s, or in no orbital, as between the atoms. Most metals' empty p shells aren't projected on, so their neighbours' counts and shares take in part of that weight.", "The empty d shell of Sr is projected on for the shares, and not for the counts.", "The d shell of Sr is wide enough to take in part of the neighbours' states, so its weight at the Fermi level can be too high.", "The remaining notes are on the crystal's structure and ground state.", "r²SCAN+U can choose the wrong magnetic order, or give one to a crystal that really has none."], "caution": "The crystal's structure or ground state is in some doubt; see the notes after the results.", "structure": {"cell": {"a": 3.896, "b": 12.167, "c": 3.779}, "sites": [["Ag", "1a", 0, 0, 0], ["Sr", "1d", 0.5, 0.5, 0.4677], ["Sr", "2h", 0.5, 0.1878, 0.4648], ["Fe", "2g", 0, 0.3402, 0.9672], ["O", "1b", 0, 0.5, 0.9675], ["O", "1c", 0.5, 0, 0.1285], ["O", "2g", 0, 0.1674, 0.9586], ["O", "2g", 0, 0.3343, 0.4676], ["O", "2h", 0.5, 0.3368, 0.9694]], "relaxed_in": "r²SCAN+U (U = 2.5 eV on Fe)", "starting_structure": "a calculated one, made by putting other elements into a structure from the Materials Project or the Crystallography Open Database and relaxing it with the learned potential PET-OMat"}, "values": {"filled_shells": {"Ag 4d": {"electrons_per_atom": 9.2, "centre_eV": -4.63, "lower_mark_eV": -6.3, "upper_mark_eV": -1.8}, "Fe 3d": {"electrons_per_atom": 5.6, "centre_eV": -5.94, "lower_mark_eV": -7.3, "upper_mark_eV": -2.1}, "O 2p": {"electrons_per_atom": 5.1, "centre_eV": -2.61, "lower_mark_eV": -5.7, "upper_mark_eV": -1.0}}, "states_at_the_fermi_level_per_eV_per_atom": 0.11, "mean_states_per_eV_per_atom_in_ranges_from_the_fermi_level": {"−1.5 to 0 eV": 0.62, "−0.3 to 0 eV": 0.099, "0 to 0.3 eV": 0.1, "0 to 1.5 eV": 0.13}, "shares_at_the_fermi_level_percent": {"O 2p": 62, "Fe 3d": 17, "Ag 4d": 12, "Sr 4d": 1, "the rest": 8}, "states_at_the_fermi_level_per_eV_per_atom_of_its_element": {"Ag 4d": 0.18, "Sr 4d": 0.004, "Fe 3d": 0.13, "O 2p": 0.12}}, "ground_state": {"method": "r²SCAN+U", "program": "our DFT code", "energy_above_hull_meV_per_atom": 24, "magnetic_order": "antiferromagnetic"}, "notes_on_the_results": {"notes": ["Within 1.5 eV of the Fermi level the density of states, per eV and atom and averaged over about 0.1 eV, is highest (1.20) at −1.20 eV. It stays above half of that from −2.68 to −0.68 eV, which reaches beyond those 1.5 eV. Within 1.5 eV of the Fermi level it is lowest (0.086) at +0.40 eV.", "The remaining notes are on the crystal's structure and ground state.", "The electrons with a U may settle in several states, and this is the lowest that a search found in this cell.", "The crystal comes out as a metal with its U, which suits insulators: a U favours moments, and an order of charges or orbitals that would open a gap can be missed."]}, "run_times": {"this_property": ["Our DFT code, r²SCAN+U single point with density of states, 2 runs (14 atoms, 243 k-points, 1,734-point k-mesh for the density of states, spin-polarised): 2.7 to 2.9 min each on 16 vCPUs (AMD EPYC).", "Of these, the runs added for the analysis of the shells (methods run: r²SCAN+U) used 47 vCPU-minutes.", "Of these, the runs added for the analysis of the Fermi level (methods run: r²SCAN+U) used 43 vCPU-minutes.", "A calculation may also rest on runs that weren't added for it."]}}